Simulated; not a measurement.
{"material": "amorphous BTmO₃ on GaN", "family": "amorphous insulators on GaN and silicon carbide", "design": {"channel": "GaN", "host": "B", "guest": "Tm", "share": 0.5, "nitrogen": 0}, "what": "one cell of amorphous BTmO₃", "formula": "Tm22B22O66", "method": "Quenched from the melt with the learned potential PET-MAD, which also gave the vibrations, and relaxed with its cell in r²SCAN (our DFT code). The gap with vibrations is from one snapshot, so its difference from the gap at rest is noisy. A gap is at Γ. It passes over one filled level for every 20 anions, and up to as many empty ones that are spread over fewer than ten atoms. The optical permittivity is from r²SCAN in VASP.", "check_against_measurements": {"summary": "Barriers for holes were compared with 18 photoemission values from three groups, mostly of simple oxides on GaN. A change of insulator within one group's values was 0.63 eV off, against 1.03 eV for predicting no change, but among the metal oxides alone it was hardly better than predicting no change. Barriers for electrons failed the same check (1.6 eV off, no better than no change), and oxynitrides, the interface's own dipole and the other properties are unchecked.", "properties": {"barrier for holes": {"bar": "missed, with an error in a change of 0.63 eV, where 0.5 was allowed and predicting no change gives 1.03", "least_change_taken_as_resolved": "0.65 eV"}}, "failed": {"barrier for electrons": "an error in a change of 1.63 eV, against a bar of 0.50 and 1.60 for predicting no change"}}, "known_limit": "Against 12 measured cases on GaN and SiC, ten of this method's conduction edges were within about 0.8 eV, as often high as low. MgO's was about 3 eV too low, and that of an oxide of Al and Ti 1.5 eV too high. So a change in the barrier for electrons between insulators was no better than predicting none. Where our DFT code holds a lanthanide's 4f shell in the core, it uses pslibrary's PAW files with an added f projector. That projector was set by agreement with VASP, so a repeat in VASP isn't wholly independent.", "caveats": ["The learned potential treated Tm as Lu. DFT has Tm with its 4f shell in the core, so the edges leave out any 4f levels.", "By our own rule, a cell is partly crystallised if its cations' strongest Bragg peak is over half a perfect crystal's. Glassy ones have 0.15 to 0.4 of it, and some lie between.", "The hybrid's gaps of these glasses can miss those of real films by about 2 eV either way. Silica's is 9.9 eV against a measured 8.9 (Afanas'ev and Stesmans, 2000), and MgO's barriers on GaN are 2.3 eV for holes and 0.1 for electrons, against a measured 1.2 and 2.8 (Supardan and colleagues, 2019)."], "quench_ps": 14.7, "partly_crystallised": false, "density_g_cm3": 6.401, "optical_permittivity_zz": 3.124, "gap_ev": {"r2scan": 5.166, "hse06": 6.254, "dielectric_dependent_pbe0": 7.68, "dielectric_dependent_pbe0_with_vibrations": 7.286}, "cations": {"B": {"anions_around": 3.182, "median_bond_angstrom": 1.387}, "Tm": {"anions_around": 7.136, "median_bond_angstrom": 2.289}}, "largest_force_left_ev_angstrom": 0.031, "structure_from_learned_potential": {"lattice_angstrom": [[10.99, 0.0, 0.0], [0.0, 10.99, 0.0], [0.0, 0.0, 10.99]], "sites_fractional": [["B", 0.5663, 0.2046, 0.0283], ["O", 0.3396, 0.7969, 0.2147], ["O", 0.908, 0.1032, 0.0932], ["Tm", 0.9409, 0.6443, 0.0626], ["O", 0.895, 0.7578, 0.9017], ["Tm", 0.6916, 0.7621, 0.6892], ["O", 0.3802, 0.2065, 0.1728], ["O", 0.0714, 0.9927, 0.0259], ["Tm", 0.0565, 0.7704, 0.7698], ["O", 0.0202, 0.4771, 0.0107], ["O", 0.7009, 0.8414, 0.8957], ["O", 0.5395, 0.4993, 0.9019], ["O", 0.0762, 0.0603, 0.2364], ["Tm", 0.7619, 0.185, 0.2069], ["O", 0.5485, 0.0916, 0.079], ["B", 0.6072, 0.4324, 0.3856], ["Tm", 0.5905, 0.2161, 0.4648], ["Tm", 0.8798, 0.9619, 0.9453], ["Tm", 0.7956, 0.5666, 0.3698], ["O", 0.4006, 0.0469, 0.8151], ["Tm", 0.0979, 0.6202, 0.3378], ["O", 0.2354, 0.1114, 0.4394], ["O", 0.8942, 0.7141, 0.6689], ["Tm", 0.2076, 0.5158, 0.0126], ["O", 0.5046, 0.7277, 0.8161], ["B", 0.4527, 0.8069, 0.7397], ["O", 0.9366, 0.5802, 0.2451], ["B", 0.2908, 0.2433, 0.0752], ["O", 0.7586, 0.7722, 0.2964], ["Tm", 0.4521, 0.4029, 0.1988], ["O", 0.3615, 0.4448, 0.6207], ["O", 0.5539, 0.4321, 0.7009], ["Tm", 0.6179, 0.0481, 0.753], ["B", 0.4391, 0.8725, 0.1819], ["Tm", 0.9784, 0.2965, 0.0323], ["O", 0.3375, 0.8148, 0.6981], ["B", 0.7891, 0.217, 0.8321], ["B", 0.3148, 0.684, 0.1465], ["O", 0.5081, 0.2115, 0.91], ["O", 0.0406, 0.2047, 0.8599], ["O", 0.2857, 0.5681, 0.4025], ["O", 0.7611, 0.1205, 0.4152], ["B", 0.7341, 0.0078, 0.3747], ["O", 0.7574, 0.1117, 0.8916], ["O", 0.2728, 0.3779, 0.2934], ["Tm", 0.1691, 0.049, 0.8525], ["B", 0.4709, 0.5021, 0.6244], ["O", 0.7394, 0.6574, 0.0125], ["O", 0.7033, 0.7096, 0.4898], ["O", 0.7781, 0.2128, 0.7023], ["B", 0.919, 0.6509, 0.5684], ["B", 0.2426, 0.4523, 0.3848], ["O", 0.4973, 0.6132, 0.5844], ["B", 0.0088, 0.826, 0.4423], ["O", 0.1794, 0.0575, 0.6422], ["O", 0.5586, 0.147, 0.2887], ["B", 0.2142, 0.7661, 0.9501], ["O", 0.1304, 0.428, 0.4423], ["O", 0.5358, 0.8328, 0.1248], ["O", 0.7024, 0.3971, 0.4615], ["O", 0.5323, 0.8855, 0.6776], ["Tm", 0.8251, 0.4118, 0.6965], ["B", 0.024, 0.0511, 0.1242], ["O", 0.3382, 0.876, 0.4587], ["O", 0.1952, 0.637, 0.1742], ["O", 0.8208, 0.3235, 0.8839], ["Tm", 0.1702, 0.4728, 0.6488], ["O", 0.996, 0.9613, 0.7832], ["Tm", 0.2369, 0.9538, 0.3132], ["B", 0.8001, 0.8632, 0.217], ["O", 0.4074, 0.5887, 0.1396], ["O", 0.9223, 0.2935, 0.2289], ["O", 0.0156, 0.3768, 0.7271], ["O", 0.3047, 0.1488, 0.9742], ["O", 0.3157, 0.7242, 0.0102], ["B", 0.7076, 0.8005, 0.4103], ["O", 0.102, 0.8154, 0.3604], ["B", 0.4069, 0.127, 0.9053], ["B", 0.7727, 0.7486, 0.9353], ["O", 0.8699, 0.8432, 0.1221], ["B", 0.0891, 0.2884, 0.7811], ["O", 0.7111, 0.5614, 0.7684], ["B", 0.1505, 0.1176, 0.534], ["O", 0.0435, 0.1762, 0.5142], ["O", 0.7718, 0.9822, 0.2556], ["O", 0.2105, 0.2867, 0.7547], ["O", 0.625, 0.2933, 0.0883], ["Tm", 0.9141, 0.0503, 0.6267], ["O", 0.1455, 0.6629, 0.6214], ["O", 0.9536, 0.7082, 0.4583], ["Tm", 0.5357, 0.6836, 0.0022], ["O", 0.6288, 0.5038, 0.2862], ["O", 0.677, 0.9183, 0.4383], ["O", 0.8953, 0.5306, 0.5502], ["O", 0.2091, 0.8618, 0.8758], ["Tm", 0.1003, 0.2498, 0.3144], ["O", 0.7599, 0.9498, 0.6751], ["O", 0.1634, 0.258, 0.1081], ["B", 0.6046, 0.5054, 0.7985], ["O", 0.4125, 0.9926, 0.2185], ["O", 0.9703, 0.923, 0.4987], ["B", 0.476, 0.1093, 0.1928], ["O", 0.498, 0.3749, 0.3963], ["O", 0.3381, 0.3615, 0.0265], ["O", 0.2535, 0.5139, 0.8292], ["Tm", 0.3272, 0.7035, 0.5379], ["O", 0.1114, 0.6932, 0.9517], ["Tm", 0.3659, 0.9967, 0.6027], ["Tm", 0.3856, 0.3794, 0.8239], ["O", 0.5141, 0.1263, 0.6072]]}, "structure_after_r2scan": {"lattice_angstrom": [[10.698, 0.349, -0.392], [0.349, 11.328, 0.239], [-0.392, 0.239, 10.756]], "sites_fractional": [["B", 0.5675, 0.186, 0.0415], ["O", 0.3247, 0.7841, 0.2215], ["O", 0.9041, 0.1164, 0.0758], ["Tm", 0.9412, 0.6559, 0.052], ["O", 0.8476, 0.7726, 0.8926], ["Tm", 0.7197, 0.7632, 0.7005], ["O", 0.3841, 0.1914, 0.1898], ["O", 0.081, 0.995, 0.0422], ["Tm", 0.1035, 0.8033, 0.7167], ["O", 0.0165, 0.4863, 0.0019], ["O", 0.673, 0.8878, 0.9328], ["O", 0.5568, 0.4922, 0.9106], ["O", 0.0573, 0.0742, 0.2469], ["Tm", 0.7934, 0.1818, 0.224], ["O", 0.5416, 0.0772, 0.0879], ["B", 0.6282, 0.4214, 0.3871], ["Tm", 0.625, 0.2104, 0.5156], ["Tm", 0.8838, 0.9634, 0.9372], ["Tm", 0.7829, 0.59, 0.3599], ["O", 0.3958, 0.041, 0.83], ["Tm", 0.089, 0.6243, 0.3462], ["O", 0.2301, 0.1066, 0.4417], ["O", 0.9238, 0.7151, 0.6722], ["Tm", 0.2085, 0.521, 0.0056], ["O", 0.4898, 0.7219, 0.8347], ["B", 0.4424, 0.7963, 0.7429], ["O", 0.9252, 0.5896, 0.2405], ["B", 0.2907, 0.2365, 0.0822], ["O", 0.7476, 0.7862, 0.2945], ["Tm", 0.4541, 0.3868, 0.2043], ["O", 0.3735, 0.4327, 0.6226], ["O", 0.5773, 0.4225, 0.7104], ["Tm", 0.6048, 0.0208, 0.7871], ["B", 0.4274, 0.853, 0.1885], ["Tm", 0.9711, 0.3098, 0.0185], ["O", 0.3226, 0.8065, 0.6836], ["B", 0.7859, 0.2216, 0.8022], ["B", 0.2939, 0.6771, 0.1515], ["O", 0.5083, 0.2005, 0.916], ["O", 0.0525, 0.2178, 0.8592], ["O", 0.2937, 0.5606, 0.3914], ["O", 0.7621, 0.1047, 0.4228], ["B", 0.6768, 0.0233, 0.3513], ["O", 0.7615, 0.1186, 0.862], ["O", 0.2846, 0.3695, 0.3006], ["Tm", 0.1721, 0.053, 0.858], ["B", 0.4817, 0.4895, 0.626], ["O", 0.7203, 0.683, 0.0295], ["O", 0.7002, 0.7234, 0.494], ["O", 0.7827, 0.2241, 0.6685], ["B", 0.9309, 0.6655, 0.5623], ["B", 0.2507, 0.4507, 0.3809], ["O", 0.5022, 0.5966, 0.581], ["B", 0.0225, 0.829, 0.4462], ["O", 0.1836, 0.0598, 0.6494], ["O", 0.5661, 0.1008, 0.3103], ["B", 0.2046, 0.7697, 0.9426], ["O", 0.1372, 0.4313, 0.4354], ["O", 0.5253, 0.8047, 0.1411], ["O", 0.7259, 0.4146, 0.4773], ["O", 0.5257, 0.8693, 0.6866], ["Tm", 0.8216, 0.4244, 0.6702], ["B", 0.0198, 0.0613, 0.1245], ["O", 0.3475, 0.8829, 0.4491], ["O", 0.1661, 0.644, 0.1662], ["O", 0.8122, 0.3231, 0.8573], ["Tm", 0.173, 0.4787, 0.6407], ["O", 0.9997, 0.9717, 0.7817], ["Tm", 0.2261, 0.9548, 0.3012], ["B", 0.7914, 0.8748, 0.2147], ["O", 0.3847, 0.5702, 0.1516], ["O", 0.9302, 0.3036, 0.219], ["O", 0.0205, 0.3858, 0.7159], ["O", 0.3044, 0.1481, 0.9836], ["O", 0.3027, 0.713, 0.0158], ["B", 0.6952, 0.8143, 0.4079], ["O", 0.1011, 0.8202, 0.3537], ["B", 0.4055, 0.1215, 0.9166], ["B", 0.7391, 0.7819, 0.9584], ["O", 0.8709, 0.8518, 0.127], ["B", 0.0992, 0.2962, 0.777], ["O", 0.7202, 0.563, 0.7742], ["B", 0.1438, 0.1147, 0.5346], ["O", 0.0305, 0.1725, 0.5063], ["O", 0.7532, 0.9889, 0.2441], ["O", 0.2236, 0.2927, 0.7547], ["O", 0.628, 0.2674, 0.1052], ["Tm", 0.9002, 0.0473, 0.6102], ["O", 0.1578, 0.6631, 0.5752], ["O", 0.9448, 0.7324, 0.45], ["Tm", 0.5193, 0.6608, 0.0194], ["O", 0.629, 0.492, 0.2806], ["O", 0.6493, 0.9241, 0.4267], ["O", 0.9111, 0.5509, 0.5381], ["O", 0.221, 0.8688, 0.8774], ["Tm", 0.1125, 0.2563, 0.3146], ["O", 0.7575, 0.9468, 0.6847], ["O", 0.163, 0.2546, 0.1129], ["B", 0.6235, 0.5, 0.809], ["O", 0.4033, 0.9743, 0.2123], ["O", 0.0193, 0.9077, 0.5352], ["B", 0.4742, 0.0847, 0.2021], ["O", 0.5333, 0.347, 0.3963], ["O", 0.3365, 0.3524, 0.0309], ["O", 0.2619, 0.5171, 0.8237], ["Tm", 0.3409, 0.7059, 0.5094], ["O", 0.0984, 0.7101, 0.9185], ["Tm", 0.3687, 0.9978, 0.5933], ["Tm", 0.3999, 0.3755, 0.8292], ["O", 0.5147, 0.1181, 0.6221]]}, "run_times": ["r²SCAN and HSE06 on the channel's crystal in our DFT code (4 atoms): 11 s on 16 vCPUs (Intel Xeon).", "melt, quench and vibrations of the glass with PET-MAD, 6 runs (110 atoms): 1,447 to 2,064 s each on 4 vCPUs (AMD EPYC, Intel Xeon).", "r²SCAN relaxation of the glass in our DFT code, 6 runs (110 atoms): 179 to 534 s each on 16 vCPUs (AMD EPYC).", "levels of the glass in our DFT code, once with HSE06 and twice with dielectric-dependent PBE0, 6 runs (110 atoms): 210 to 608 s each on 16 vCPUs (AMD EPYC, Intel Xeon).", "melt and quench of the insulator on the channel with PET-MAD, 10 runs (297 atoms): 772 to 1,518 s each on 16 vCPUs (AMD EPYC, Intel Xeon).", "r²SCAN relaxation of the stack in our DFT code, 10 runs (387 atoms): 386 to 984 s each on 16 vCPUs (AMD EPYC, Intel Xeon)."]}